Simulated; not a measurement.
{"formula": "Ba2GeTe2Se2", "space_group": "P2_1/m", "property": "self-trapping of a carrier as a small polaron", "of": {"carrier": "hole"}, "method": {"name": "r²SCAN+rVV10 supercell at one k-point, searched from several distortions in PBEsol, with the carrier's self-interaction avoided by taking its energy from an orbital of the distorted, neutral cell and its forces from a run with a twentieth of it, and corrected for the cell's size", "program": "VASP 6.6.1, with our DFT code for the permittivities, and pydefect 0.10.1 for the correction", "known_error": "In 34 cases in oxides and halides, of which only three were free holes, it agreed with measurement on whether a carrier traps itself."}, "notes": ["A starting distortion around a single atom was calculated for Te and Se, and for no other element.", "The values leave out spin–orbit coupling.", "The remaining notes are on the crystal's structure and ground state.", "Without spin–orbit coupling, a narrow gap in r²SCAN+rVV10 of a compound of Sb, Te, Hg or Tl can be too wide as well as too narrow.", "With spin–orbit coupling a gap in r²SCAN+rVV10 is usually too narrow, so it needn't be nearer the real one than the gap without."], "values": {"trapping_energy_eV": 0.0}, "structure": {"cell": {"a": 7.429, "b": 7.211, "c": 9.296, "beta": 108.36}, "sites": [["Ba", "2e", 0.219, 0.25, 0.0546], ["Ba", "2e", 0.2292, 0.25, 0.5568], ["Ge", "2e", 0.7856, 0.25, 0.1989], ["Te", "2e", 0.6062, 0.25, 0.3955], ["Te", "2e", 0.6144, 0.25, 0.9112], ["Se", "4f", 0.0039, 0.0041, 0.7458]], "relaxed_in": "r²SCAN+rVV10", "starting_structure": "a calculated one from the Materials Project"}, "ground_state": {"method": "r²SCAN+rVV10", "program": "our DFT code", "energy_above_hull_meV_per_atom": 0, "magnetic_order": "none"}, "notes_on_the_results": {"notes": ["The supercell has 56 atoms, and its images lie 12.3 Å apart. In that cell, at one mean-value k-point, away from Γ, VASP relaxed six starting distortions with PBEsol, and then with r²SCAN+rVV10 the two lowest that stayed localised and the likeliest that didn't. In r²SCAN+rVV10, at that k-point, the undistorted cell's highest filled orbital is 65% on Te and 29% on Se, counting only what lies within spheres about the atoms. The hole's level is the energy of the highest filled orbital of the distorted, neutral cell.", "A localised hole is only metastable, and costs 0.05 eV more than a free one at the valence-band top. So the trapping energy is given as 0, though that cost is within this method's error. Its level lies 0.53 eV above that edge, and the distortion costs 0.58 eV.", "The carrier is shared by two Te, which close from 4.53 to 3.72 Å and hold 35% of its orbital each.", "These energies already include pydefect's correction for the cell's small size, mostly for the ions' polarisation beyond it. It lowers the hole's energy by 0.14 eV and deepens its level by 0.27 eV, but those parts depend on the supercell, and only the totals belong to the crystal. The correction uses a high-frequency permittivity of 6.1 to 6.7 by axis, and a static permittivity of 11.3 to 14.1 by axis."]}, "run_times": {"this_property": ["Our DFT code, r²SCAN single point (14 atoms, 24 k-points): 16 s on 4 vCPUs (AMD EPYC).", "Our DFT code, r²SCAN single point (14 atoms, 90 k-points): 15 s on 16 vCPUs (AMD EPYC).", "Our DFT code, r²SCAN single point with band energies (14 atoms, 24 k-points, bands at 75 k-points): 16 s on 16 vCPUs (AMD EPYC).", "Our DFT code, r²SCAN single point with band energies (14 atoms, 24 k-points, bands at 22 k-points): 26 s on 4 vCPUs (AMD EPYC).", "Our DFT code, r²SCAN DFPT Γ-point phonons, permittivity and Born charges with their ground state (14 atoms, 60 k-points, further k-points of its own for the field's response): 3.7 min on 16 vCPUs (AMD EPYC).", "pydefect, finite-size charge corrections, 8 runs: 2 to 7 s each on 4 vCPUs (AMD EPYC), summing to 32 s."]}}